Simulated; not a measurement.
{"formula": "MgGe3Br8", "space_group": "R-3m", "property": "Bader charges", "method": {"name": "r²SCAN+rVV10, with Bader's analysis of the density", "program": "our DFT code", "known_error": "In our tests on over 100 crystals, our DFT code's and VASP's mean charges of an element differed by 0.01 e in the median, and by about 0.3 e at most, in perchlorates, where our DFT code's match a calculation with all the electrons."}, "notes": ["Sites are numbered by element in the order of the structure's list, and are given only where an element's atoms differ by 0.05 e or more.", "A Bader charge is not an oxidation state: in a salt it's usually smaller, and in an alloy it also counts how the atoms share the space.", "Our own script averages the atoms' charges, and gives any maximum of the density on a bond between two like atoms of a non-metal or metalloid to those atoms.", "The remaining notes are on the crystal's structure and ground state.", "The gap of a halide in r²SCAN+rVV10 is typically 25 to 35% too narrow, by our tests."], "structure": {"cell": {"a": 7.933, "c": 18.962}, "sites": [["Mg", "3a", 0, 0, 0], ["Ge", "9e", 0.5, 0, 0], ["Br", "6c", 0, 0, 0.2481], ["Br", "18h", 0.1598, 0.8402, 0.082]], "relaxed_in": "r²SCAN+rVV10", "starting_structure": "a calculated one from the Alexandria database"}, "values": {"mean_charges_e": {"Mg": 1.71, "Ge": 1.0, "Br": -0.59}, "charges_of_unlike_sites_e": {"Br1": -0.49, "Br2": -0.62}, "mean_basin_volumes_Å3": {"Mg": 6.0, "Ge": 17.5, "Br": 35.6}}, "ground_state": {"method": "r²SCAN+rVV10", "program": "our DFT code", "energy_above_hull_meV_per_atom": 16, "magnetic_order": "none"}, "run_times": {"this_property": ["Our DFT code, r²SCAN+rVV10 single point with Bader charges (12 atoms, 5×5×5 k-mesh): 30 s on 4 vCPUs (Intel Xeon)."]}}